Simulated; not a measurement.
{"series": "Binding of NH₃, to give Sn(II) with n × ammonia, at a net charge of +2", "what_changes": "the number of ligands, n", "about": "These values are gathered from the members' own records, and the series may have further members that aren't given here. A pair of members is compared in the methods that have both. The methods disagree on it if two put it in opposite orders, each by more than any stated margin, and it's otherwise too close to tell if one is within that margin. Signs are counted likewise. A percentage is null where the mean size is within the margin. Agreement between methods doesn't show that they're right.", "quantities": [{"quantity": "log₁₀ K of binding, with 12 outer waters", "methods_and_checks": ["Single points in def2-TZVPD and SMD water, with any CCSD(T) in a local approximation (DLPNO) and near its basis limit, on B3LYP-D4's structures and vibrations of the lowest forms that a learned potential proposed, at 25 °C. Any CCSD(T) has ωB97M-V's outer waters. All methods share their arrangements, which scatter by about 6 kJ/mol a solute, so small differences between members may be chance. Against 553 binding constants that were measured, or follow from measured constants, ωB97M-V's values with 12 outer waters were 2.5 powers of ten off on average (50% of their mean size), with a mean error of +1.8. The other methods' average misses were: PBE0-D3(BJ) 3.3, r²SCAN-D4 2.9, CCSD(T) 2.5 (on 131). Between like-charged cases that differ only in the ion or the ligand, the 2741 changes were off by 67% of their measured mean size, and 92% of the 1754 of a power of ten or more had the right sign. Within one oxidation state, the 2708 changes were off by 67% of their measured mean size, and 92% of the 1736 of a power of ten or more had the right sign. The check of ωB97M-V, whose marks were 2 powers of ten, 50% and 85%, was missed."], "members": [{"member": "n = 1", "note": "[Sn(H₂O)₅]²⁺ + NH₃ ⇌ [Sn(NH₃)(H₂O)₄]²⁺ + H₂O.", "ωB97M-V": 4.8, "PBE0-D3(BJ)": 5.2, "r²SCAN-D4": 4.5, "CCSD(T)": 5.2}, {"member": "n = 2", "note": "[Sn(NH₃)(H₂O)₄]²⁺ + NH₃ ⇌ [Sn(NH₃)₂(H₂O)₂]²⁺ + 2 H₂O.", "ωB97M-V": 4.3, "PBE0-D3(BJ)": 3.5, "r²SCAN-D4": 3.3, "CCSD(T)": 5.3}, {"member": "n = 3", "note": "[Sn(NH₃)₂(H₂O)₂]²⁺ + NH₃ ⇌ [Sn(NH₃)₃(H₂O)₂]²⁺.", "ωB97M-V": 2.1, "PBE0-D3(BJ)": 2.4, "r²SCAN-D4": 1.8, "CCSD(T)": 1.9}, {"member": "n = 4", "note": "[Sn(NH₃)₃(H₂O)₂]²⁺ + NH₃ ⇌ [Sn(NH₃)₄]²⁺ + 2 H₂O.", "ωB97M-V": 0.6, "PBE0-D3(BJ)": 0.5, "r²SCAN-D4": -0.4, "CCSD(T)": 1.1}, {"member": "n = 5", "note": "[Sn(NH₃)₄]²⁺ + NH₃ ⇌ [Sn(NH₃)₅]²⁺.", "ωB97M-V": 0.8, "PBE0-D3(BJ)": 0.7, "r²SCAN-D4": 1.8, "CCSD(T)": 0.1}], "agreement": {"margin": 0.5, "all methods": {"on_each_member's_sign": {"agree": 3, "disagree": 0, "too_close_to_tell": 2}, "on_each_pair's_order": {"agree": 7, "disagree": 1, "too_close_to_tell": 2}}, "PBE0-D3(BJ) against ωB97M-V": {"on_each_member's_sign": {"agree": 4, "disagree": 0, "too_close_to_tell": 1}, "on_each_pair's_order": {"agree": 8, "disagree": 0, "too_close_to_tell": 2}, "mean_difference": -0.06, "mean_absolute_difference_as_percent_of_the_mean_size": 13.5, "mean_absolute_difference_in_changes_between_members_as_percent_of_their_mean_size": 23.5}, "r²SCAN-D4 against ωB97M-V": {"on_each_member's_sign": {"agree": 4, "disagree": 0, "too_close_to_tell": 1}, "on_each_pair's_order": {"agree": 7, "disagree": 0, "too_close_to_tell": 3}, "mean_difference": -0.32, "mean_absolute_difference_as_percent_of_the_mean_size": 28.6, "mean_absolute_difference_in_changes_between_members_as_percent_of_their_mean_size": 39.5}, "CCSD(T) against ωB97M-V": {"on_each_member's_sign": {"agree": 4, "disagree": 0, "too_close_to_tell": 1}, "on_each_pair's_order": {"agree": 8, "disagree": 0, "too_close_to_tell": 2}, "mean_difference": 0.2, "mean_absolute_difference_as_percent_of_the_mean_size": 22.2, "mean_absolute_difference_in_changes_between_members_as_percent_of_their_mean_size": 34.5}}}, {"quantity": "log₁₀ K of binding, with no outer waters", "methods_and_checks": ["Single points in def2-TZVPD and SMD water, with any CCSD(T) in a local approximation (DLPNO) and near its basis limit, on B3LYP-D4's structures and vibrations of the lowest forms that a learned potential proposed, at 25 °C. Each species' form was chosen by ωB97M-V, allowing for outer waters, and so needn't be its lowest without them, or in another method. Against 553 binding constants that were measured, or follow from measured constants, ωB97M-V's values with no outer waters were 9.3 powers of ten off on average (185% of their mean size), with a mean error of +9.3. The other methods' average misses were: PBE0-D3(BJ) 10.0, r²SCAN-D4 10.1, LC-ωPBE-D3(BJ) 10.4, CCSD(T) 9.1 (on 188). Between like-charged cases that differ only in the ion or the ligand, the 2741 changes were off by 121% of their measured mean size, and 93% of the 1754 of a power of ten or more had the right sign. Within one oxidation state, the 2708 changes were off by 120% of their measured mean size, and 93% of the 1736 of a power of ten or more had the right sign. The check of ωB97M-V, whose marks were 2 powers of ten, 50% and 85%, was missed."], "members": [{"member": "n = 1", "note": "[Sn(H₂O)₅]²⁺ + NH₃ ⇌ [Sn(NH₃)(H₂O)₄]²⁺ + H₂O.", "ωB97M-V": 5.8, "PBE0-D3(BJ)": 6.6, "r²SCAN-D4": 6.1, "LC-ωPBE-D3(BJ)": 7.0, "CCSD(T)": 6.2}, {"member": "n = 2", "note": "[Sn(NH₃)(H₂O)₄]²⁺ + NH₃ ⇌ [Sn(NH₃)₂(H₂O)₂]²⁺ + 2 H₂O.", "ωB97M-V": 6.5, "PBE0-D3(BJ)": 7.3, "r²SCAN-D4": 6.6, "LC-ωPBE-D3(BJ)": 8.0, "CCSD(T)": 7.4}, {"member": "n = 3", "note": "[Sn(NH₃)₂(H₂O)₂]²⁺ + NH₃ ⇌ [Sn(NH₃)₃(H₂O)₂]²⁺.", "ωB97M-V": 3.3, "PBE0-D3(BJ)": 3.9, "r²SCAN-D4": 3.7, "LC-ωPBE-D3(BJ)": 3.9, "CCSD(T)": 3.1}, {"member": "n = 4", "note": "[Sn(NH₃)₃(H₂O)₂]²⁺ + NH₃ ⇌ [Sn(NH₃)₄]²⁺ + 2 H₂O.", "ωB97M-V": 2.7, "PBE0-D3(BJ)": 3.4, "r²SCAN-D4": 3.0, "LC-ωPBE-D3(BJ)": 3.6, "CCSD(T)": 3.3}, {"member": "n = 5", "note": "[Sn(NH₃)₄]²⁺ + NH₃ ⇌ [Sn(NH₃)₅]²⁺.", "ωB97M-V": -2.4, "PBE0-D3(BJ)": -1.9, "r²SCAN-D4": -1.9, "LC-ωPBE-D3(BJ)": -2.7, "CCSD(T)": -3.2}], "agreement": {"margin": 0.5, "all methods": {"on_each_member's_sign": {"agree": 5, "disagree": 0}, "on_each_pair's_order": {"agree": 8, "disagree": 0, "too_close_to_tell": 2}}, "PBE0-D3(BJ) against ωB97M-V": {"on_each_member's_sign": {"agree": 5, "disagree": 0}, "on_each_pair's_order": {"agree": 9, "disagree": 0, "too_close_to_tell": 1}, "mean_difference": 0.68, "mean_absolute_difference_as_percent_of_the_mean_size": 16.4, "mean_absolute_difference_in_changes_between_members_as_percent_of_their_mean_size": 3.8}, "r²SCAN-D4 against ωB97M-V": {"on_each_member's_sign": {"agree": 5, "disagree": 0}, "on_each_pair's_order": {"agree": 9, "disagree": 0, "too_close_to_tell": 1}, "mean_difference": 0.32, "mean_absolute_difference_as_percent_of_the_mean_size": 7.7, "mean_absolute_difference_in_changes_between_members_as_percent_of_their_mean_size": 4.3}, "LC-ωPBE-D3(BJ) against ωB97M-V": {"on_each_member's_sign": {"agree": 5, "disagree": 0}, "on_each_pair's_order": {"agree": 9, "disagree": 0, "too_close_to_tell": 1}, "mean_difference": 0.78, "mean_absolute_difference_as_percent_of_the_mean_size": 21.7, "mean_absolute_difference_in_changes_between_members_as_percent_of_their_mean_size": 20.1}, "CCSD(T) against ωB97M-V": {"on_each_member's_sign": {"agree": 5, "disagree": 0}, "on_each_pair's_order": {"agree": 9, "disagree": 0, "too_close_to_tell": 1}, "mean_difference": 0.18, "mean_absolute_difference_as_percent_of_the_mean_size": 14.0, "mean_absolute_difference_in_changes_between_members_as_percent_of_their_mean_size": 20.1}}}, {"quantity": "the product's shortest bond from the centre to that ligand, in Å", "methods_and_checks": ["B3LYP-D4 in C-PCM water, with no outer waters. Each species' form was chosen by ωB97M-V, allowing for outer waters, and so needn't be its lowest without them, or in another method."], "members": [{"member": "n = 1", "note": "In [Sn(NH₃)(H₂O)₄]²⁺.", "B3LYP-D4": 2.301}, {"member": "n = 2", "note": "In [Sn(NH₃)₂(H₂O)₂]²⁺.", "B3LYP-D4": 2.307}, {"member": "n = 3", "note": "In [Sn(NH₃)₃(H₂O)₂]²⁺.", "B3LYP-D4": 2.311}, {"member": "n = 4", "note": "In [Sn(NH₃)₄]²⁺.", "B3LYP-D4": 2.319}, {"member": "n = 5", "note": "In [Sn(NH₃)₅]²⁺.", "B3LYP-D4": 2.339}]}]}